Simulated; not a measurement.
{"formula": "Pt2Au3", "space_group": "R-3m", "property": "relaxed structure and formation energy", "method": {"name": "r²SCAN", "program": "dft", "known_error": "On alloys and other crystals with few anions or none in our tests, it missed measured formation enthalpies by 0.05 eV per atom and volumes by 1.5% on average. Its competing phases and elements may have used any of our builds. Put on one zero, their energies agreed within 0.13 meV per atom in nine of ten, but about one magnetic run in fifty ended in another state."}, "notes": ["A learned potential took the relaxation's first steps, and DFT finished it. No distortion of lower symmetry was looked for, except any that an order of spins or orbitals brings, so the crystal may be unstable against one.", "The values with spin–orbit coupling rest on a further run, with no atom moved. All the others leave it out.", "The hull is built from a list of measured and predicted phases of these elements, in the same method. Most of those were relaxed by a learned potential and then loosely by DFT, which in a few left the potential's cell as it was.", "In our tests the cohesive energies of 22 transition metals missed by 0.4 eV per atom on average, and a compound carries its elements' errors in proportion.", "The states at the Fermi level are averaged over about 0.1 eV.", "A label such as Au1 counts that element's sites, in the structure's order.", "The formation energy is relative to fcc Pt and fcc Au."], "values": {"formation_energy_eV_per_atom": 0.025, "energy_above_hull_meV_per_atom": 25, "cohesive_energy_eV_per_atom": 4.3, "band_gap_eV": 0.0, "states_at_fermi_level_per_eV_per_atom": 0.67, "unenhanced_sommerfeld_coefficient_mJ_per_K2_per_mol_of_atoms": 1.57, "density_g_per_cm3": 19.68, "volume_Å3_per_atom": 16.55, "magnetic_order": "none", "formation_energy_with_spin_orbit_eV_per_atom": 0.017, "band_gap_with_spin_orbit_eV": 0.0, "states_at_fermi_level_with_spin_orbit_per_eV_per_atom": 0.57, "dimensions_of_bonding": 3, "is_polar": false, "nearest_neighbours_Å": {"Pt–Pt": 2.79, "Au–Au": 2.84}, "neighbours": {"Pt": "9 Pt (3 at 2.79 and 6 at 2.84 Å) and 3 Au at 2.86 Å [cuboctahedron]", "Au1": "12 Au (6 at 2.84 and 6 at 2.94 Å) [cuboctahedron]", "Au2": "9 Au (6 at 2.84 and 3 at 2.94 Å) and 3 Pt at 2.86 Å [cuboctahedron]"}, "lowest_mixture_of_other_formulas": [{"formula": "Au", "share_of_atoms": 0.6}, {"formula": "Pt", "share_of_atoms": 0.4}], "energy_above_that_mixture_meV_per_atom": 25}, "structure": {"cell": {"a": 2.843, "c": 35.481}, "sites": [["Pt", "6c", 0, 0, 0.1985], ["Au", "3a", 0, 0, 0], ["Au", "6c", 0, 0, 0.4022]], "relaxed_in": "r²SCAN", "before_relaxation": {"source": "a calculated one from the Alexandria database", "space_group": "R-3m", "cell": {"a": 2.87, "c": 35.822}, "sites": [["Pt", "6c", 0, 0, 0.1984], ["Au", "3a", 0, 0, 0], ["Au", "6c", 0, 0, 0.4023]]}}, "notes_on_the_results": {"notes": ["Another structure of this formula, one from Alexandria in space group R-3m too but with its atoms arranged differently, lies 8 meV per atom below the crystal. That structure has a formation energy of 0.017 eV per atom and 16.5 Å³ per atom, and is listed with 5 atoms in its primitive cell. On its own mesh of k-points, that structure's gap is zero in r²SCAN.", "No lower state came from starting with parallel or opposed spins. The first, coarse run had moments, which died in the relaxation."]}, "run_times": {"relaxation_and_ground_state": ["The learned potential PET-MAD, first guess at the structure, which DFT may not use (5 atoms): 15 s on 4 vCPUs (AMD EPYC).", "r²SCAN single point, 9 runs: from 6 s (5 atoms, 400 k-points, spin-polarised, light settings) to 29 s (10 atoms, 256 k-points, spin-polarised, light settings) on 4 vCPUs (Intel Xeon), summing to 1.9 min.", "r²SCAN single point, 2 runs (10 atoms, 256 k-points, spin-polarised, light settings): 10 to 12 s each on 16 vCPUs (Intel Xeon).", "r²SCAN relaxation, 2 runs (5 atoms, 578 k-points, spin-polarised): 13 s (4 steps) and 18 s (5 steps) on 16 vCPUs (Intel Xeon).", "r²SCAN single point with band energies (5 atoms, 675 k-points, bands at 280 k-points): 29 s on 4 vCPUs (Intel Xeon).", "r²SCAN single point with density of states (5 atoms, 200 k-points, 1,600-point k-mesh for the density of states): 16 s on 4 vCPUs (Intel Xeon).", "r²SCAN+SOC single point with density of states (5 atoms, 200 k-points, 1,600-point k-mesh for the density of states): 11 s on 16 vCPUs (Intel Xeon).", "Together these used 29 vCPU-minutes."]}}